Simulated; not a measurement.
{"material": "amorphous La₂Si₂O₇ on GaN", "family": "amorphous insulators on GaN and silicon carbide", "design": {"channel": "GaN", "host": "Si", "guest": "La", "share": 0.5, "nitrogen": 0}, "what": "one periodic stack of amorphous La₂Si₂O₇ and GaN(0001), with two interfaces", "formula": "Ga120La20H18N120O79Si20", "method": "Quenched from the melt with the learned potential PET-MAD, and partly relaxed in r²SCAN with the channel's inner planes held. The barriers use this stack's line-up, HSE06 edges for the channel, and dielectric-dependent PBE0 edges for the vibrating glass. The channel is two mirrored halves, whose backs are capped with hydrogen and face each other across a gap.", "check_against_measurements": {"summary": "Barriers for holes were compared with 18 photoemission values from three groups, mostly of simple oxides on GaN. A change of insulator within one group's values was 0.63 eV off, against 1.03 eV for predicting no change, but among the metal oxides alone it was hardly better than predicting no change. Barriers for electrons failed the same check (1.6 eV off, no better than no change), and oxynitrides, the interface's own dipole and the other properties are unchecked.", "properties": {"barrier for holes": {"bar": "missed, with an error in a change of 0.63 eV, where 0.5 was allowed and predicting no change gives 1.03", "least_change_taken_as_resolved": "0.65 eV"}}, "failed": {"barrier for electrons": "an error in a change of 1.63 eV, against a bar of 0.50 and 1.60 for predicting no change"}}, "known_limit": "Against 12 measured cases on GaN and SiC, ten of this method's conduction edges were within about 0.8 eV, as often high as low. MgO's was about 3 eV too low, and that of an oxide of Al and Ti 1.5 eV too high. So a change in the barrier for electrons between insulators was no better than predicting none.", "caveats": ["By our own rule, a cell is partly crystallised if its cations' strongest Bragg peak is over half a perfect crystal's. Glassy ones have 0.15 to 0.4 of it, and some lie between.", "The hybrid's gaps of these glasses can miss those of real films by about 2 eV either way. Silica's is 9.9 eV against a measured 8.9 (Afanas'ev and Stesmans, 2000), and MgO's barriers on GaN are 2.3 eV for holes and 0.1 for electrons, against a measured 1.2 and 2.8 (Supardan and colleagues, 2019)."], "against_photoemission": "This very pair wasn't compared. In the check's La₂O₃ on GaN, the barrier for holes is 0.97 eV below one group's measured value. In the check's SiO₂ on GaN, the barrier for holes is within 0.1 eV of the median of 2 series of measurements (whose values span 1.2 eV). This design may miss by another amount.", "quench_ps": 13.8, "partly_crystallised": false, "strongest_bragg_peak_of_the_cations": 0.228, "barriers_ev": {"electrons": 2.493, "holes": 1.106}, "r2scan_gap_at_one_k_point_ev": 2.214, "largest_force_left_ev_angstrom": 0.096, "structure_from_learned_potential": {"lattice_angstrom": [[9.567, 5.524, 0.0], [-9.567, 5.524, 0.0], [0.0, 0.0, 47.716]], "sites_fractional": [["Ga", 0.9973, 0.4994, 0.5894], ["Ga", 0.162, 0.8269, 0.5898], ["Ga", 0.9942, 0.9952, 0.59], ["Ga", 0.1628, 0.3285, 0.5809], ["Ga", 0.3367, 0.6636, 0.5899], ["Ga", 0.3283, 0.1589, 0.5883], ["Ga", 0.4921, 0.4868, 0.5834], ["Ga", 0.6651, 0.8351, 0.5851], ["Ga", 0.4946, 0.9953, 0.5877], ["Ga", 0.6613, 0.3269, 0.5858], ["Ga", 0.8245, 0.6598, 0.592], ["Ga", 0.8271, 0.1611, 0.5887], ["N", 0.1674, 0.6621, 0.5758], ["N", 0.3272, 0.9934, 0.5751], ["N", 0.1637, 0.1616, 0.5746], ["N", 0.3287, 0.4962, 0.5733], ["N", 0.4951, 0.8288, 0.5736], ["N", 0.4938, 0.3222, 0.5721], ["N", 0.6602, 0.662, 0.5753], ["N", 0.8338, 0.0, 0.5738], ["N", 0.6631, 0.162, 0.5738], ["N", 0.8299, 0.4976, 0.5755], ["N", 0.9926, 0.8254, 0.5763], ["N", 0.9947, 0.3296, 0.5758], ["Ga", 0.1673, 0.6667, 0.5345], ["Ga", 0.3325, 0.9987, 0.534], ["Ga", 0.1665, 0.1639, 0.5331], ["Ga", 0.3337, 0.5017, 0.5323], ["Ga", 0.4988, 0.8327, 0.5333], ["Ga", 0.4992, 0.3309, 0.5323], ["Ga", 0.6677, 0.6669, 0.5337], ["Ga", 0.8344, 0.0007, 0.5334], ["Ga", 0.6659, 0.1656, 0.5333], ["Ga", 0.8332, 0.5009, 0.5342], ["Ga", 0.9989, 0.8317, 0.5349], ["Ga", 0.9972, 0.3331, 0.5333], ["N", 0.0, 0.5, 0.5202], ["N", 0.1667, 0.8333, 0.5202], ["N", 0.0, 0.0, 0.5202], ["N", 0.1667, 0.3333, 0.5202], ["N", 0.3333, 0.6667, 0.5202], ["N", 0.3333, 0.1667, 0.5202], ["N", 0.5, 0.5, 0.5202], ["N", 0.6667, 0.8333, 0.5202], ["N", 0.5, 0.0, 0.5202], ["N", 0.6667, 0.3333, 0.5202], ["N", 0.8333, 0.6667, 0.5202], ["N", 0.8333, 0.1667, 0.5202], ["Ga", 0.0, 0.5, 0.4792], ["Ga", 0.1667, 0.8333, 0.4792], ["Ga", 0.0, 0.0, 0.4792], ["Ga", 0.1667, 0.3333, 0.4792], ["Ga", 0.3333, 0.6667, 0.4792], ["Ga", 0.3333, 0.1667, 0.4792], ["Ga", 0.5, 0.5, 0.4792], ["Ga", 0.6667, 0.8333, 0.4792], ["Ga", 0.5, 0.0, 0.4792], ["Ga", 0.6667, 0.3333, 0.4792], ["Ga", 0.8333, 0.6667, 0.4792], ["Ga", 0.8333, 0.1667, 0.4792], ["N", 0.1667, 0.6667, 0.4657], ["N", 0.3333, 1.0, 0.4657], ["N", 0.1667, 0.1667, 0.4657], ["N", 0.3333, 0.5, 0.4657], ["N", 0.5, 0.8333, 0.4657], ["N", 0.5, 0.3333, 0.4657], ["N", 0.6667, 0.6667, 0.4657], ["N", 0.8333, 1.0, 0.4657], ["N", 0.6667, 0.1667, 0.4657], ["N", 0.8333, 0.5, 0.4657], ["N", 0.0, 0.8333, 0.4657], ["N", 1.0, 0.3333, 0.4657], ["Ga", 0.1667, 0.6667, 0.4247], ["Ga", 0.3333, 1.0, 0.4247], ["Ga", 0.1667, 0.1667, 0.4247], ["Ga", 0.3333, 0.5, 0.4247], ["Ga", 0.5, 0.8333, 0.4247], ["Ga", 0.5, 0.3333, 0.4247], ["Ga", 0.6667, 0.6667, 0.4247], ["Ga", 0.8333, 1.0, 0.4247], ["Ga", 0.6667, 0.1667, 0.4247], ["Ga", 0.8333, 0.5, 0.4247], ["Ga", 0.0, 0.8333, 0.4247], ["Ga", 1.0, 0.3333, 0.4247], ["N", 0.0, 0.5, 0.4113], ["N", 0.1667, 0.8333, 0.4113], ["N", 0.0, 0.0, 0.4113], ["N", 0.1667, 0.3333, 0.4113], ["N", 0.3333, 0.6667, 0.4113], ["N", 0.3333, 0.1667, 0.4113], ["N", 0.5, 0.5, 0.4113], ["N", 0.6667, 0.8333, 0.4113], ["N", 0.5, 0.0, 0.4113], ["N", 0.6667, 0.3333, 0.4113], ["N", 0.8333, 0.6667, 0.4113], ["N", 0.8333, 0.1667, 0.4113], ["Ga", 0.0, 0.5, 0.3703], ["Ga", 0.1667, 0.8333, 0.3703], ["Ga", 0.0, 0.0, 0.3703], ["Ga", 0.1667, 0.3333, 0.3703], ["Ga", 0.3333, 0.6667, 0.3703], ["Ga", 0.3333, 0.1667, 0.3703], ["Ga", 0.5, 0.5, 0.3703], ["Ga", 0.6667, 0.8333, 0.3703], ["Ga", 0.5, 0.0, 0.3703], ["Ga", 0.6667, 0.3333, 0.3703], ["Ga", 0.8333, 0.6667, 0.3703], ["Ga", 0.8333, 0.1667, 0.3703], ["N", 0.1667, 0.6667, 0.3569], ["N", 0.3333, 1.0, 0.3569], ["N", 0.1667, 0.1667, 0.3569], ["N", 0.3333, 0.5, 0.3569], ["N", 0.5, 0.8333, 0.3569], ["N", 0.5, 0.3333, 0.3569], ["N", 0.6667, 0.6667, 0.3569], ["N", 0.8333, 1.0, 0.3569], ["N", 0.6667, 0.1667, 0.3569], ["N", 0.8333, 0.5, 0.3569], ["N", 0.0, 0.8333, 0.3569], ["N", 1.0, 0.3333, 0.3569], ["H", 0.3333, 1.0, 0.3355], ["H", 0.1667, 0.1667, 0.3355], ["H", 0.3333, 0.5, 0.3355], ["H", 0.5, 0.8333, 0.3355], ["H", 0.6667, 0.6667, 0.3355], ["H", 0.6667, 0.1667, 0.3355], ["H", 0.8333, 0.5, 0.3355], ["H", 0.0, 0.8333, 0.3355], ["H", 1.0, 0.3333, 0.3355], ["Ga", 0.9951, 0.4959, 0.9995], ["Ga", 0.1601, 0.8315, 0.0006], ["Ga", 0.0023, 0.0027, 0.0016], ["Ga", 0.1703, 0.3379, 0.0006], ["Ga", 0.329, 0.6636, 0.0022], ["Ga", 0.339, 0.1783, 0.0008], ["Ga", 0.5039, 0.507, 0.0039], ["Ga", 0.6713, 0.8407, 0.0029], ["Ga", 0.4937, 0.9939, 0.9978], ["Ga", 0.6646, 0.3375, 0.997], ["Ga", 0.8322, 0.6712, 0.9978], ["Ga", 0.835, 0.1698, 0.0023], ["N", 0.16, 0.6644, 0.0137], ["N", 0.332, 0.0038, 0.0117], ["N", 0.1687, 0.1699, 0.0137], ["N", 0.3333, 0.5017, 0.0155], ["N", 0.499, 0.8337, 0.0136], ["N", 0.5034, 0.3381, 0.0146], ["N", 0.6704, 0.6735, 0.0143], ["N", 0.8383, 0.0072, 0.0153], ["N", 0.6628, 0.165, 0.011], ["N", 0.8317, 0.5022, 0.0121], ["N", 0.996, 0.8346, 0.0141], ["N", 0.0024, 0.3353, 0.0136], ["Ga", 0.165, 0.666, 0.0545], ["Ga", 0.3333, 0.0006, 0.0538], ["Ga", 0.1672, 0.1672, 0.0546], ["Ga", 0.3332, 0.5001, 0.0555], ["Ga", 0.4998, 0.8338, 0.0546], ["Ga", 0.501, 0.3334, 0.055], ["Ga", 0.6684, 0.6677, 0.055], ["Ga", 0.8346, 0.0011, 0.0556], ["Ga", 0.6652, 0.1666, 0.0535], ["Ga", 0.8328, 0.5005, 0.0534], ["Ga", 0.9988, 0.8327, 0.0546], ["Ga", 0.001, 0.3343, 0.0548], ["N", 0.0, 0.5, 0.0678], ["N", 0.1667, 0.8333, 0.0678], ["N", 0.0, 0.0, 0.0678], ["N", 0.1667, 0.3333, 0.0678], ["N", 0.3333, 0.6667, 0.0678], ["N", 0.3333, 0.1667, 0.0678], ["N", 0.5, 0.5, 0.0678], ["N", 0.6667, 0.8333, 0.0678], ["N", 0.5, 0.0, 0.0678], ["N", 0.6667, 0.3333, 0.0678], ["N", 0.8333, 0.6667, 0.0678], ["N", 0.8333, 0.1667, 0.0678], ["Ga", 0.0, 0.5, 0.1089], ["Ga", 0.1667, 0.8333, 0.1089], ["Ga", 0.0, 0.0, 0.1089], ["Ga", 0.1667, 0.3333, 0.1089], ["Ga", 0.3333, 0.6667, 0.1089], ["Ga", 0.3333, 0.1667, 0.1089], ["Ga", 0.5, 0.5, 0.1089], ["Ga", 0.6667, 0.8333, 0.1089], ["Ga", 0.5, 0.0, 0.1089], ["Ga", 0.6667, 0.3333, 0.1089], ["Ga", 0.8333, 0.6667, 0.1089], ["Ga", 0.8333, 0.1667, 0.1089], ["N", 0.1667, 0.6667, 0.1223], ["N", 0.3333, 1.0, 0.1223], ["N", 0.1667, 0.1667, 0.1223], ["N", 0.3333, 0.5, 0.1223], ["N", 0.5, 0.8333, 0.1223], ["N", 0.5, 0.3333, 0.1223], ["N", 0.6667, 0.6667, 0.1223], ["N", 0.8333, 1.0, 0.1223], ["N", 0.6667, 0.1667, 0.1223], ["N", 0.8333, 0.5, 0.1223], ["N", 0.0, 0.8333, 0.1223], ["N", 1.0, 0.3333, 0.1223], ["Ga", 0.1667, 0.6667, 0.1633], ["Ga", 0.3333, 1.0, 0.1633], ["Ga", 0.1667, 0.1667, 0.1633], ["Ga", 0.3333, 0.5, 0.1633], ["Ga", 0.5, 0.8333, 0.1633], ["Ga", 0.5, 0.3333, 0.1633], ["Ga", 0.6667, 0.6667, 0.1633], ["Ga", 0.8333, 1.0, 0.1633], ["Ga", 0.6667, 0.1667, 0.1633], ["Ga", 0.8333, 0.5, 0.1633], ["Ga", 0.0, 0.8333, 0.1633], ["Ga", 1.0, 0.3333, 0.1633], ["N", 0.0, 0.5, 0.1767], ["N", 0.1667, 0.8333, 0.1767], ["N", 0.0, 0.0, 0.1767], ["N", 0.1667, 0.3333, 0.1767], ["N", 0.3333, 0.6667, 0.1767], ["N", 0.3333, 0.1667, 0.1767], ["N", 0.5, 0.5, 0.1767], ["N", 0.6667, 0.8333, 0.1767], ["N", 0.5, 0.0, 0.1767], ["N", 0.6667, 0.3333, 0.1767], ["N", 0.8333, 0.6667, 0.1767], ["N", 0.8333, 0.1667, 0.1767], ["Ga", 0.0, 0.5, 0.2177], ["Ga", 0.1667, 0.8333, 0.2177], ["Ga", 0.0, 0.0, 0.2177], ["Ga", 0.1667, 0.3333, 0.2177], ["Ga", 0.3333, 0.6667, 0.2177], ["Ga", 0.3333, 0.1667, 0.2177], ["Ga", 0.5, 0.5, 0.2177], ["Ga", 0.6667, 0.8333, 0.2177], ["Ga", 0.5, 0.0, 0.2177], ["Ga", 0.6667, 0.3333, 0.2177], ["Ga", 0.8333, 0.6667, 0.2177], ["Ga", 0.8333, 0.1667, 0.2177], ["N", 0.1667, 0.6667, 0.2311], ["N", 0.3333, 1.0, 0.2311], ["N", 0.1667, 0.1667, 0.2311], ["N", 0.3333, 0.5, 0.2311], ["N", 0.5, 0.8333, 0.2311], ["N", 0.5, 0.3333, 0.2311], ["N", 0.6667, 0.6667, 0.2311], ["N", 0.8333, 1.0, 0.2311], ["N", 0.6667, 0.1667, 0.2311], ["N", 0.8333, 0.5, 0.2311], ["N", 0.0, 0.8333, 0.2311], ["N", 1.0, 0.3333, 0.2311], ["H", 0.3333, 1.0, 0.2525], ["H", 0.1667, 0.1667, 0.2525], ["H", 0.3333, 0.5, 0.2525], ["H", 0.5, 0.8333, 0.2525], ["H", 0.6667, 0.6667, 0.2525], ["H", 0.6667, 0.1667, 0.2525], ["H", 0.8333, 0.5, 0.2525], ["H", 0.0, 0.8333, 0.2525], ["H", 1.0, 0.3333, 0.2525], ["O", 0.2827, 0.4293, 0.6974], ["La", 0.9332, 0.651, 0.7272], ["Si", 0.5052, 0.2102, 0.8506], ["O", 0.5144, 0.4606, 0.734], ["O", 0.5322, 0.1842, 0.7212], ["O", 0.4523, 0.8361, 0.8709], ["O", 0.4147, 0.4498, 0.8388], ["O", 0.5795, 0.8193, 0.8252], ["O", 0.5854, 0.3494, 0.8289], ["O", 0.7739, 0.1851, 0.713], ["O", 0.0243, 0.869, 0.7445], ["Si", 0.7478, 0.1399, 0.7768], ["O", 0.4934, 0.5111, 0.9653], ["Si", 0.8733, 0.126, 0.7236], ["O", 0.0071, 0.4287, 0.8353], ["O", 0.9558, 0.4428, 0.9609], ["O", 0.6209, 0.2318, 0.8735], ["O", 0.0556, 0.4521, 0.6856], ["O", 0.3865, 0.4093, 0.919], ["Si", 0.354, 0.3765, 0.952], ["La", 0.5763, 0.6419, 0.6467], ["O", 0.5019, 0.445, 0.7883], ["O", 0.4501, 0.9435, 0.9597], ["O", 0.9953, 0.5016, 0.6279], ["La", 0.8578, 0.7478, 0.865], ["Si", 0.5512, 0.4771, 0.8208], ["O", 0.6909, 0.6272, 0.8232], ["Si", 0.0762, 0.0243, 0.8252], ["O", 0.648, 0.7556, 0.8764], ["Si", 0.291, 0.3036, 0.8523], ["O", 0.2085, 0.3617, 0.9626], ["O", 0.1766, 0.6999, 0.7252], ["O", 0.346, 0.227, 0.9613], ["Si", 0.1493, 0.9796, 0.7644], ["O", 0.7729, 0.4183, 0.7112], ["O", 0.7802, 0.6371, 0.6301], ["La", 0.3523, 0.948, 0.726], ["Si", 0.5967, 0.8486, 0.8589], ["O", 0.7154, 0.8871, 0.9654], ["O", 0.6463, 0.97, 0.6699], ["O", 0.863, 0.1168, 0.7581], ["O", 0.0198, 0.562, 0.7684], ["O", 0.5216, 0.8714, 0.7185], ["O", 0.9739, 0.6756, 0.6782], ["La", 0.8144, 0.4603, 0.6592], ["O", 0.997, 0.0204, 0.9622], ["O", 0.9178, 0.9945, 0.8328], ["O", 0.8134, 0.2084, 0.8066], ["O", 0.7573, 0.5844, 0.9032], ["Si", 0.1255, 0.3925, 0.7064], ["O", 0.2509, 0.7626, 0.9212], ["La", 0.359, 0.2534, 0.7073], ["O", 0.868, 0.1678, 0.961], ["Si", 0.8557, 0.0133, 0.9504], ["Si", 0.9091, 0.3098, 0.9395], ["O", 0.6065, 0.7278, 0.6923], ["O", 0.8199, 0.9858, 0.918], ["O", 0.5122, 0.9817, 0.6256], ["Si", 0.6044, 0.5285, 0.7621], ["O", 0.7697, 0.262, 0.9212], ["O", 0.8193, 0.678, 0.9597], ["La", 0.2565, 0.8758, 0.8742], ["Si", 0.6455, 0.8888, 0.6979], ["Si", 0.0602, 0.5838, 0.8478], ["O", 0.9294, 0.6081, 0.8399], ["O", 0.3129, 0.6816, 0.7685], ["O", 0.7253, 0.2597, 0.7604], ["O", 0.1259, 0.8235, 0.9631], ["O", 0.1901, 0.3353, 0.8711], ["O", 0.6284, 0.3206, 0.6242], ["O", 0.0495, 0.8436, 0.9022], ["O", 0.6235, 0.6871, 0.762], ["O", 0.3576, 0.6428, 0.6279], ["O", 0.2606, 0.0157, 0.6913], ["O", 0.2545, 0.9207, 0.7738], ["La", 0.971, 0.6427, 0.9304], ["O", 0.7122, 0.0162, 0.8646], ["La", 0.7491, 0.86, 0.7936], ["O", 0.0093, 0.0101, 0.6272], ["O", 0.0898, 0.5971, 0.8813], ["La", 0.9263, 0.2046, 0.8529], ["La", 0.2411, 0.5207, 0.9039], ["O", 0.3004, 0.6548, 0.9646], ["Si", 0.3702, 0.7888, 0.9442], ["O", 0.0633, 0.9907, 0.7918], ["La", 0.4316, 0.6241, 0.7304], ["La", 0.3876, 0.8634, 0.8054], ["Si", 0.485, 0.314, 0.636], ["La", 0.2027, 0.0076, 0.935], ["O", 0.6697, 0.8605, 0.6241], ["O", 0.4624, 0.4373, 0.6211], ["O", 0.615, 0.9855, 0.7791], ["Si", 0.1635, 0.6043, 0.7526], ["O", 0.0313, 0.3457, 0.9173], ["O", 0.5229, 0.3692, 0.6679], ["O", 0.3813, 0.2357, 0.8659], ["O", 0.7545, 0.5412, 0.7654], ["O", 0.3469, 0.1691, 0.6274], ["Si", 0.6567, 0.9949, 0.6363], ["La", 0.6528, 0.6983, 0.9292], ["La", 0.8376, 0.4472, 0.8019], ["O", 0.4279, 0.0588, 0.836], ["O", 0.1576, 0.464, 0.7384], ["La", 0.1828, 0.6503, 0.6547], ["O", 0.1029, 0.9241, 0.8449], ["O", 0.2496, 0.121, 0.7474], ["Si", 0.6973, 0.268, 0.7257], ["O", 0.8041, 0.9685, 0.7113], ["O", 0.7918, 0.1398, 0.6268], ["O", 0.1653, 0.8175, 0.6282], ["O", 0.4875, 0.7747, 0.9258], ["O", 0.0315, 0.222, 0.7125], ["La", 0.584, 0.3315, 0.9165], ["O", 0.1841, 0.1922, 0.8289], ["La", 0.0745, 0.9139, 0.6586], ["O", 0.6411, 0.3351, 0.9599], ["O", 0.2023, 0.7084, 0.8337], ["O", 0.4015, 0.0617, 0.9088], ["La", 0.6043, 0.0295, 0.9071]]}, "structure_after_r2scan": {"lattice_angstrom": [[9.567, 5.524, 0.0], [-9.567, 5.524, 0.0], [0.0, 0.0, 47.716]], "sites_fractional": [["Ga", 1.0, 0.5008, 0.5895], ["Ga", 0.1651, 0.8276, 0.5896], ["Ga", 0.9969, 0.9957, 0.59], ["Ga", 0.1652, 0.3293, 0.5815], ["Ga", 0.3384, 0.6646, 0.5897], ["Ga", 0.331, 0.1599, 0.5882], ["Ga", 0.4941, 0.4876, 0.5833], ["Ga", 0.6672, 0.8358, 0.5853], ["Ga", 0.498, 0.9968, 0.5881], ["Ga", 0.6642, 0.3277, 0.5855], ["Ga", 0.8254, 0.6605, 0.5917], ["Ga", 0.8306, 0.1623, 0.5881], ["N", 0.1695, 0.6629, 0.5755], ["N", 0.3307, 0.995, 0.575], ["N", 0.1664, 0.1627, 0.5746], ["N", 0.3306, 0.4968, 0.5733], ["N", 0.4975, 0.8303, 0.5737], ["N", 0.4962, 0.323, 0.572], ["N", 0.6616, 0.663, 0.5749], ["N", 0.8363, 0.0001, 0.5737], ["N", 0.6657, 0.1628, 0.5736], ["N", 0.8323, 0.4986, 0.5753], ["N", 0.995, 0.8258, 0.5763], ["N", 0.9976, 0.3311, 0.5755], ["Ga", 0.1675, 0.6668, 0.5346], ["Ga", 0.333, 0.9989, 0.5341], ["Ga", 0.1667, 0.1642, 0.5332], ["Ga", 0.3337, 0.5017, 0.5325], ["Ga", 0.499, 0.833, 0.5335], ["Ga", 0.4994, 0.3309, 0.5323], ["Ga", 0.6678, 0.6672, 0.5337], ["Ga", 0.8347, 0.0006, 0.5334], ["Ga", 0.666, 0.1656, 0.5334], ["Ga", 0.8336, 0.5011, 0.5343], ["Ga", 0.999, 0.8316, 0.535], ["Ga", 0.9977, 0.3334, 0.5334], ["N", 0.0, 0.5, 0.5202], ["N", 0.1667, 0.8333, 0.5202], ["N", 0.0, 0.0, 0.5202], ["N", 0.1667, 0.3333, 0.5202], ["N", 0.3333, 0.6667, 0.5202], ["N", 0.3333, 0.1667, 0.5202], ["N", 0.5, 0.5, 0.5202], ["N", 0.6667, 0.8333, 0.5202], ["N", 0.5, 0.0, 0.5202], ["N", 0.6667, 0.3333, 0.5202], ["N", 0.8333, 0.6667, 0.5202], ["N", 0.8333, 0.1667, 0.5202], ["Ga", 0.0, 0.5, 0.4792], ["Ga", 0.1667, 0.8333, 0.4792], ["Ga", 0.0, 0.0, 0.4792], ["Ga", 0.1667, 0.3333, 0.4792], ["Ga", 0.3333, 0.6667, 0.4792], ["Ga", 0.3333, 0.1667, 0.4792], ["Ga", 0.5, 0.5, 0.4792], ["Ga", 0.6667, 0.8333, 0.4792], ["Ga", 0.5, 0.0, 0.4792], ["Ga", 0.6667, 0.3333, 0.4792], ["Ga", 0.8333, 0.6667, 0.4792], ["Ga", 0.8333, 0.1667, 0.4792], ["N", 0.1667, 0.6667, 0.4657], ["N", 0.3333, 1.0, 0.4657], ["N", 0.1667, 0.1667, 0.4657], ["N", 0.3333, 0.5, 0.4657], ["N", 0.5, 0.8333, 0.4657], ["N", 0.5, 0.3333, 0.4657], ["N", 0.6667, 0.6667, 0.4657], ["N", 0.8333, 1.0, 0.4657], ["N", 0.6667, 0.1667, 0.4657], ["N", 0.8333, 0.5, 0.4657], ["N", 0.0, 0.8333, 0.4657], ["N", 1.0, 0.3333, 0.4657], ["Ga", 0.1667, 0.6667, 0.4247], ["Ga", 0.3333, 1.0, 0.4247], ["Ga", 0.1667, 0.1667, 0.4247], ["Ga", 0.3333, 0.5, 0.4247], ["Ga", 0.5, 0.8333, 0.4247], ["Ga", 0.5, 0.3333, 0.4247], ["Ga", 0.6667, 0.6667, 0.4247], ["Ga", 0.8333, 1.0, 0.4247], ["Ga", 0.6667, 0.1667, 0.4247], ["Ga", 0.8333, 0.5, 0.4247], ["Ga", 0.0, 0.8333, 0.4247], ["Ga", 1.0, 0.3333, 0.4247], ["N", 0.0, 0.5, 0.4113], ["N", 0.1667, 0.8333, 0.4113], ["N", 0.0, 0.0, 0.4113], ["N", 0.1667, 0.3333, 0.4113], ["N", 0.3333, 0.6667, 0.4113], ["N", 0.3333, 0.1667, 0.4113], ["N", 0.5, 0.5, 0.4113], ["N", 0.6667, 0.8333, 0.4113], ["N", 0.5, 0.0, 0.4113], ["N", 0.6667, 0.3333, 0.4113], ["N", 0.8333, 0.6667, 0.4113], ["N", 0.8333, 0.1667, 0.4113], ["Ga", 0.0, 0.5, 0.3703], ["Ga", 0.1667, 0.8333, 0.3703], ["Ga", 0.0, 0.0, 0.3703], ["Ga", 0.1667, 0.3333, 0.3703], ["Ga", 0.3333, 0.6667, 0.3703], ["Ga", 0.3333, 0.1667, 0.3703], ["Ga", 0.5, 0.5, 0.3703], ["Ga", 0.6667, 0.8333, 0.3703], ["Ga", 0.5, 0.0, 0.3703], ["Ga", 0.6667, 0.3333, 0.3703], ["Ga", 0.8333, 0.6667, 0.3703], ["Ga", 0.8333, 0.1667, 0.3703], ["N", 0.1667, 0.6667, 0.3569], ["N", 0.3333, 1.0, 0.3569], ["N", 0.1667, 0.1667, 0.3569], ["N", 0.3333, 0.5, 0.3569], ["N", 0.5, 0.8333, 0.3569], ["N", 0.5, 0.3333, 0.3569], ["N", 0.6667, 0.6667, 0.3569], ["N", 0.8333, 1.0, 0.3569], ["N", 0.6667, 0.1667, 0.3569], ["N", 0.8333, 0.5, 0.3569], ["N", 0.0, 0.8333, 0.3569], ["N", 1.0, 0.3333, 0.3569], ["H", 0.3333, 1.0, 0.3355], ["H", 0.1667, 0.1667, 0.3355], ["H", 0.3333, 0.5, 0.3355], ["H", 0.5, 0.8333, 0.3355], ["H", 0.6667, 0.6667, 0.3355], ["H", 0.6667, 0.1667, 0.3355], ["H", 0.8333, 0.5, 0.3355], ["H", 0.0, 0.8333, 0.3355], ["H", 1.0, 0.3333, 0.3355], ["Ga", 0.9973, 0.4965, 0.999], ["Ga", 0.1609, 0.831, 0.0006], ["Ga", 0.0041, 0.004, 0.0016], ["Ga", 0.1723, 0.3392, 0.0], ["Ga", 0.3317, 0.665, 0.0015], ["Ga", 0.3404, 0.1793, 0.0009], ["Ga", 0.5058, 0.5085, 0.0038], ["Ga", 0.6727, 0.8414, 0.0029], ["Ga", 0.4953, 0.9957, 0.9979], ["Ga", 0.6663, 0.34, 0.9966], ["Ga", 0.8339, 0.6726, 0.9974], ["Ga", 0.8359, 0.1702, 0.0022], ["N", 0.1627, 0.6644, 0.0135], ["N", 0.333, 0.0046, 0.0119], ["N", 0.1703, 0.1718, 0.0137], ["N", 0.3345, 0.5029, 0.0153], ["N", 0.5006, 0.8351, 0.0136], ["N", 0.505, 0.3395, 0.0147], ["N", 0.6723, 0.6746, 0.0144], ["N", 0.8399, 0.0084, 0.0154], ["N", 0.6645, 0.1668, 0.011], ["N", 0.8347, 0.5038, 0.012], ["N", 0.9976, 0.8358, 0.0142], ["N", 0.0039, 0.3356, 0.0134], ["Ga", 0.1653, 0.6658, 0.0543], ["Ga", 0.3333, 0.0007, 0.0537], ["Ga", 0.1672, 0.1675, 0.0545], ["Ga", 0.3331, 0.5003, 0.0553], ["Ga", 0.4998, 0.8337, 0.0544], ["Ga", 0.5012, 0.3337, 0.0548], ["Ga", 0.6686, 0.6678, 0.0548], ["Ga", 0.8348, 0.0013, 0.0555], ["Ga", 0.6653, 0.1669, 0.0533], ["Ga", 0.8332, 0.5008, 0.0532], ["Ga", 0.9987, 0.8328, 0.0544], ["Ga", 0.0013, 0.3344, 0.0545], ["N", 0.0, 0.5, 0.0678], ["N", 0.1667, 0.8333, 0.0678], ["N", 0.0, 0.0, 0.0678], ["N", 0.1667, 0.3333, 0.0678], ["N", 0.3333, 0.6667, 0.0678], ["N", 0.3333, 0.1667, 0.0678], ["N", 0.5, 0.5, 0.0678], ["N", 0.6667, 0.8333, 0.0678], ["N", 0.5, 0.0, 0.0678], ["N", 0.6667, 0.3333, 0.0678], ["N", 0.8333, 0.6667, 0.0678], ["N", 0.8333, 0.1667, 0.0678], ["Ga", 0.0, 0.5, 0.1089], ["Ga", 0.1667, 0.8333, 0.1089], ["Ga", 0.0, 0.0, 0.1089], ["Ga", 0.1667, 0.3333, 0.1089], ["Ga", 0.3333, 0.6667, 0.1089], ["Ga", 0.3333, 0.1667, 0.1089], ["Ga", 0.5, 0.5, 0.1089], ["Ga", 0.6667, 0.8333, 0.1089], ["Ga", 0.5, 0.0, 0.1089], ["Ga", 0.6667, 0.3333, 0.1089], ["Ga", 0.8333, 0.6667, 0.1089], ["Ga", 0.8333, 0.1667, 0.1089], ["N", 0.1667, 0.6667, 0.1223], ["N", 0.3333, 1.0, 0.1223], ["N", 0.1667, 0.1667, 0.1223], ["N", 0.3333, 0.5, 0.1223], ["N", 0.5, 0.8333, 0.1223], ["N", 0.5, 0.3333, 0.1223], ["N", 0.6667, 0.6667, 0.1223], ["N", 0.8333, 1.0, 0.1223], ["N", 0.6667, 0.1667, 0.1223], ["N", 0.8333, 0.5, 0.1223], ["N", 0.0, 0.8333, 0.1223], ["N", 1.0, 0.3333, 0.1223], ["Ga", 0.1667, 0.6667, 0.1633], ["Ga", 0.3333, 1.0, 0.1633], ["Ga", 0.1667, 0.1667, 0.1633], ["Ga", 0.3333, 0.5, 0.1633], ["Ga", 0.5, 0.8333, 0.1633], ["Ga", 0.5, 0.3333, 0.1633], ["Ga", 0.6667, 0.6667, 0.1633], ["Ga", 0.8333, 1.0, 0.1633], ["Ga", 0.6667, 0.1667, 0.1633], ["Ga", 0.8333, 0.5, 0.1633], ["Ga", 0.0, 0.8333, 0.1633], ["Ga", 1.0, 0.3333, 0.1633], ["N", 0.0, 0.5, 0.1767], ["N", 0.1667, 0.8333, 0.1767], ["N", 0.0, 0.0, 0.1767], ["N", 0.1667, 0.3333, 0.1767], ["N", 0.3333, 0.6667, 0.1767], ["N", 0.3333, 0.1667, 0.1767], ["N", 0.5, 0.5, 0.1767], ["N", 0.6667, 0.8333, 0.1767], ["N", 0.5, 0.0, 0.1767], ["N", 0.6667, 0.3333, 0.1767], ["N", 0.8333, 0.6667, 0.1767], ["N", 0.8333, 0.1667, 0.1767], ["Ga", 0.0, 0.5, 0.2177], ["Ga", 0.1667, 0.8333, 0.2177], ["Ga", 0.0, 0.0, 0.2177], ["Ga", 0.1667, 0.3333, 0.2177], ["Ga", 0.3333, 0.6667, 0.2177], ["Ga", 0.3333, 0.1667, 0.2177], ["Ga", 0.5, 0.5, 0.2177], ["Ga", 0.6667, 0.8333, 0.2177], ["Ga", 0.5, 0.0, 0.2177], ["Ga", 0.6667, 0.3333, 0.2177], ["Ga", 0.8333, 0.6667, 0.2177], ["Ga", 0.8333, 0.1667, 0.2177], ["N", 0.1667, 0.6667, 0.2311], ["N", 0.3333, 1.0, 0.2311], ["N", 0.1667, 0.1667, 0.2311], ["N", 0.3333, 0.5, 0.2311], ["N", 0.5, 0.8333, 0.2311], ["N", 0.5, 0.3333, 0.2311], ["N", 0.6667, 0.6667, 0.2311], ["N", 0.8333, 1.0, 0.2311], ["N", 0.6667, 0.1667, 0.2311], ["N", 0.8333, 0.5, 0.2311], ["N", 0.0, 0.8333, 0.2311], ["N", 1.0, 0.3333, 0.2311], ["H", 0.3333, 1.0, 0.2525], ["H", 0.1667, 0.1667, 0.2525], ["H", 0.3333, 0.5, 0.2525], ["H", 0.5, 0.8333, 0.2525], ["H", 0.6667, 0.6667, 0.2525], ["H", 0.6667, 0.1667, 0.2525], ["H", 0.8333, 0.5, 0.2525], ["H", 0.0, 0.8333, 0.2525], ["H", 1.0, 0.3333, 0.2525], ["O", 0.3034, 0.4435, 0.6959], ["La", 0.9557, 0.6646, 0.7266], ["Si", 0.519, 0.2195, 0.8496], ["O", 0.5371, 0.4733, 0.7324], ["O", 0.5544, 0.1948, 0.7197], ["O", 0.4772, 0.8575, 0.8683], ["O", 0.4294, 0.4587, 0.836], ["O", 0.6059, 0.8358, 0.8236], ["O", 0.6015, 0.3565, 0.8277], ["O", 0.7983, 0.1996, 0.7118], ["O", 0.0436, 0.8812, 0.7444], ["Si", 0.7658, 0.1529, 0.7755], ["O", 0.4971, 0.5141, 0.9655], ["Si", 0.8943, 0.1375, 0.7229], ["O", 0.0299, 0.4388, 0.8328], ["O", 0.9668, 0.4451, 0.9602], ["O", 0.6319, 0.2383, 0.8729], ["O", 0.0688, 0.4548, 0.6852], ["O", 0.3946, 0.4103, 0.9192], ["Si", 0.3606, 0.3772, 0.9522], ["La", 0.5725, 0.6398, 0.647], ["O", 0.5226, 0.4518, 0.7864], ["O", 0.4525, 0.9481, 0.96], ["O", 0.9991, 0.5057, 0.6277], ["La", 0.8711, 0.7517, 0.8638], ["Si", 0.5685, 0.4841, 0.8191], ["O", 0.7099, 0.6329, 0.8218], ["Si", 0.0929, 0.0318, 0.8251], ["O", 0.6649, 0.767, 0.8751], ["Si", 0.3089, 0.3187, 0.8518], ["O", 0.2146, 0.3655, 0.962], ["O", 0.1993, 0.7093, 0.7231], ["O", 0.3481, 0.2266, 0.9617], ["Si", 0.1713, 0.989, 0.7642], ["O", 0.7909, 0.4305, 0.7096], ["O", 0.7745, 0.6336, 0.6291], ["La", 0.3754, 0.959, 0.7263], ["Si", 0.6208, 0.8644, 0.8573], ["O", 0.7192, 0.887, 0.9657], ["O", 0.6618, 0.9802, 0.6697], ["O", 0.8821, 0.1281, 0.7574], ["O", 0.0404, 0.5752, 0.7667], ["O", 0.5404, 0.8784, 0.7179], ["O", 0.991, 0.6879, 0.6768], ["La", 0.8188, 0.4718, 0.6587], ["O", 0.0016, 0.0218, 0.9624], ["O", 0.9312, 0.996, 0.831], ["O", 0.8304, 0.2203, 0.8054], ["O", 0.7648, 0.5889, 0.9026], ["Si", 0.1454, 0.4014, 0.7057], ["O", 0.2592, 0.7695, 0.921], ["La", 0.3782, 0.2636, 0.708], ["O", 0.8687, 0.1666, 0.9611], ["Si", 0.8596, 0.0129, 0.9506], ["Si", 0.9116, 0.308, 0.9395], ["O", 0.6269, 0.7382, 0.6912], ["O", 0.824, 0.9847, 0.9184], ["O", 0.5228, 0.989, 0.6258], ["Si", 0.6264, 0.5391, 0.7607], ["O", 0.7726, 0.2679, 0.9221], ["O", 0.8224, 0.682, 0.9595], ["La", 0.2703, 0.8804, 0.8737], ["Si", 0.665, 0.8983, 0.6973], ["Si", 0.0809, 0.5895, 0.8472], ["O", 0.9493, 0.6141, 0.84], ["O", 0.333, 0.6942, 0.7674], ["O", 0.7485, 0.2754, 0.7589], ["O", 0.1271, 0.8171, 0.9633], ["O", 0.2128, 0.3547, 0.8712], ["O", 0.6331, 0.3225, 0.6237], ["O", 0.0584, 0.8446, 0.9022], ["O", 0.6442, 0.697, 0.761], ["O", 0.36, 0.6442, 0.6275], ["O", 0.2841, 0.0287, 0.691], ["O", 0.2732, 0.9258, 0.7731], ["La", 0.9711, 0.6429, 0.9297], ["O", 0.7384, 0.0309, 0.8637], ["La", 0.7722, 0.8748, 0.7914], ["O", 0.018, 0.012, 0.627], ["O", 0.1057, 0.5948, 0.8808], ["La", 0.952, 0.2163, 0.85], ["La", 0.2403, 0.5153, 0.9076], ["O", 0.3144, 0.6597, 0.9635], ["Si", 0.3804, 0.7964, 0.9436], ["O", 0.0898, 0.005, 0.7916], ["La", 0.4501, 0.6335, 0.7301], ["La", 0.4092, 0.8735, 0.8055], ["Si", 0.4904, 0.3159, 0.6356], ["La", 0.2152, 0.0039, 0.9353], ["O", 0.6726, 0.8607, 0.6241], ["O", 0.4623, 0.4356, 0.6207], ["O", 0.6305, 0.0001, 0.7772], ["Si", 0.1843, 0.6155, 0.7513], ["O", 0.0288, 0.3321, 0.917], ["O", 0.5319, 0.376, 0.667], ["O", 0.3996, 0.2512, 0.8651], ["O", 0.7767, 0.5523, 0.7636], ["O", 0.3521, 0.1698, 0.6273], ["Si", 0.6665, 0.9992, 0.6362], ["La", 0.6593, 0.7027, 0.9282], ["La", 0.8583, 0.4603, 0.8008], ["O", 0.4389, 0.0685, 0.8349], ["O", 0.1783, 0.4739, 0.7376], ["La", 0.1884, 0.6513, 0.6559], ["O", 0.1182, 0.9323, 0.8451], ["O", 0.2744, 0.1293, 0.7472], ["Si", 0.7194, 0.2805, 0.7244], ["O", 0.8232, 0.9793, 0.7107], ["O", 0.8022, 0.1419, 0.626], ["O", 0.1773, 0.8223, 0.6276], ["O", 0.499, 0.7872, 0.9248], ["O", 0.0544, 0.2308, 0.7121], ["La", 0.5878, 0.3339, 0.9152], ["O", 0.1914, 0.2008, 0.8303], ["La", 0.1026, 0.9314, 0.6584], ["O", 0.6462, 0.3454, 0.9597], ["O", 0.2223, 0.7179, 0.8337], ["O", 0.4111, 0.067, 0.9081], ["La", 0.6198, 0.0372, 0.9051]]}, "definitions": "The barrier for holes is the channel's valence edge less the insulator's, and that for electrons is the insulator's conduction edge less the channel's. By our own rule, the glass's valence edge passes over one filled level for every 20 anions, which in oxides usually puts it 0.2 to 0.7 eV under the highest, and with nitrogen can put it further. Its conduction edge passes over up to as many empty levels that are spread over fewer than ten atoms.", "run_times": ["r²SCAN and HSE06 on the channel's crystal (4 atoms): 11 s on 16 vCPUs (Intel Xeon).", "melt, quench and vibrations of the glass with PET-MAD, 6 runs (99 atoms): 2,179 to 2,580 s each on 4 vCPUs (AMD EPYC).", "r²SCAN relaxation of the glass in the DFT code, 6 runs (99 atoms): 121 to 336 s each on 16 vCPUs (AMD EPYC, Intel Xeon).", "levels of the glass in the DFT code, once with HSE06 and twice with dielectric-dependent PBE0, 6 runs (99 atoms): 197 to 767 s each on 16 vCPUs (AMD EPYC, Intel Xeon).", "melt and quench of the insulator on the channel with PET-MAD, 10 runs (287 atoms): 859 to 2,000 s each on 16 vCPUs (AMD EPYC, Intel Xeon).", "r²SCAN relaxation of the stack in the DFT code, 10 runs (377 atoms): 502 to 1,003 s each on 16 vCPUs (AMD EPYC, Intel Xeon)."]}